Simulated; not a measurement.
{"formula": "C30H30Gd2N2O16", "space_group": "P-1", "property": "magnetic ground state among collinear orders", "method": {"name": "r²SCAN+rVV10", "program": "dft", "known_error": "On compounds whose moments are Gd's in our tests, it told rightly whether a magnet has a net moment or is an antiferromagnet in 74 of 88, and gave a net moment to 14 of the 68 antiferromagnets. Its competing phases and elements may have used any of our builds. Put on one zero, their energies agreed within 0.13 meV per atom in nine of ten, but about one magnetic run in fifty ended in another state."}, "notes": ["The formula unit of a net moment is GdC₁₅O₈NH₁₅.", "The moments are spins alone, and a site's is that within a sphere whose radius is about 0.4 of its atom's shortest bond.", "This is the lowest state found from 21 collinear starts.", "The gap in r²SCAN+rVV10 is typically 20 to 30% too narrow, by our tests."], "caution": "Some of these results are doubtful; see the notes after them.", "values": {"magnetic_order": "ferromagnetic", "kind_of_order_is_decided_in_this_method": false, "net_moment_μB_per_formula_unit": 7.0, "magnetisation_T": 0.21, "site_moments_μB": {"Gd": 6.89}}, "structure": {"cell": {"a": 8.661, "b": 10.228, "c": 10.666, "alpha": 62.43, "beta": 70.75, "gamma": 82.2}, "sites": [["N", "2i", 0.1371, 0.2311, 0.2807], ["H", "2i", 0.1028, 0.8494, 0.6139], ["H", "2i", 0.0447, 0.3192, 0.8995], ["H", "2i", 0.0072, 0.129, 0.5092], ["H", "2i", 0.0607, 0.6947, 0.5939], ["H", "2i", 0.0757, 0.4054, 0.6161], ["H", "2i", 0.0738, 0.1427, 0.1619], ["H", "2i", 0.1341, 0.1522, 0.7313], ["H", "2i", 0.2273, 0.4108, 0.6675], ["H", "2i", 0.2855, 0.1812, 0.1096], ["H", "2i", 0.2385, 0.6354, 0.9681], ["H", "2i", 0.2885, 0.9563, 0.8874], ["H", "2i", 0.1938, 0.0256, 0.2773], ["H", "2i", 0.3524, 0.3507, 0.156], ["H", "2i", 0.4665, 0.742, 0.6974], ["H", "2i", 0.5221, 0.9457, 0.7446], ["Gd", "2i", 0.3688, 0.5648, 0.3433], ["C", "2i", -0.014, 0.2021, 0.4028], ["C", "2i", 0.0229, 0.3991, 0.9429], ["C", "2i", 0.0761, 0.0852, 0.8488], ["C", "2i", 0.0868, 0.8904, 0.0861], ["C", "2i", 0.1336, 0.5776, 0.9815], ["C", "2i", 0.1563, 0.4758, 0.9244], ["C", "2i", 0.1621, 0.9764, 0.935], ["C", "2i", 0.1797, 0.7693, 0.1751], ["C", "2i", 0.1744, 0.1398, 0.2034], ["C", "2i", 0.2425, 0.3316, 0.2512], ["C", "2i", 0.3237, 0.4461, 0.8466], ["C", "2i", 0.4395, 0.7669, 0.4411], ["C", "2i", 0.483, 0.8548, 0.6112], ["C", "2i", 0.4718, 0.8863, 0.4726], ["C", "2i", 0.5121, 0.9681, 0.6379], ["O", "2i", 0.1097, 0.6889, 0.3124], ["O", "2i", 0.1799, 0.4566, 0.5848], ["O", "2i", 0.2191, 0.4009, 0.3258], ["O", "2i", 0.3255, 0.7477, 0.1131], ["O", "2i", 0.3419, 0.3624, 0.7839], ["O", "2i", 0.3755, 0.8008, 0.3405], ["O", "2i", 0.4455, 0.5047, 0.8422], ["O", "2i", 0.4752, 0.6337, 0.5156]], "relaxed_in": "r²SCAN+rVV10", "starting_structure": "a measured one from the Crystallography Open Database"}, "ground_state": {"method": "r²SCAN+rVV10", "program": "dft", "energy_above_hull_meV_per_atom": 147}, "notes_on_the_results": {"notes": ["The lowest orders that were compared lie within 1 meV per magnetic atom of each other, so in this method the crystal would order only below about 10 K, if at all, unless other pairs of spins couple more strongly.", "Its volume ends 6% smaller than in the measured structure from which it began.", "The magnetic order is undecided, since the lowest states are too close to rank with confidence. One of them has opposed spins and no net moment, and the values are for another."]}}